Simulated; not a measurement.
{"formula": "SrCa4Pd5", "space_group": "P4/mmm", "property": "optical response and colour of a metal", "method": {"name": "r²SCAN", "program": "dft", "known_error": "In our tests on 21 metals, its reflectance near 633 nm missed the measured one by 4 percentage points in the median, but by 19 to 28 in copper, TiN and AuAl₂, and in an earlier test by 38 in VN."}, "notes": ["The spectrum is that of independent particles, without local fields or spin–orbit coupling. The free electrons' damping isn't calculated, but taken as 0.1 eV. The transitions between bands are smeared by 0.1 eV, and their lifetimes, which would smooth peaks and dips, are left out.", "A reflectance is a flat surface's at normal incidence, and the colour is that of its mirror reflection in daylight. They and ε are means over polarisations. The film is free-standing and has that mean ε, and the sunlight is AM1.5G. The sphere is far smaller than the wavelength, and a value for a range is a mean over photon energy.", "The lowest plasmon is taken as the first energy at which ε₁ rises through zero with an ε₂ under 2, or under 5 if that zero is sharp. The strongest peak of energy loss can lie far higher. Over 8 eV ε₁ often grazes zero, so the plasmon can be many eV wide, and another zero could have counted. Its energy hasn't been tested against measurement."], "structure": {"cell": {"a": 3.55, "c": 17.645}, "sites": [["Sr", "1a", 0, 0, 0], ["Ca", "2g", 0, 0, 0.2062], ["Ca", "2g", 0, 0, 0.402], ["Pd", "1d", 0.5, 0.5, 0.5], ["Pd", "2h", 0.5, 0.5, 0.1144], ["Pd", "2h", 0.5, 0.5, 0.3045]], "relaxed_in": "r²SCAN", "starting_structure": "a calculated one from the Alexandria database"}, "values": {"unscreened_plasma_energy_of_free_electrons_eV": 4.02, "least_unscreened_plasma_energy_over_polarisations_eV": 3.94, "polarisation_of_plasmon_and_onset": "none, as they are those of the mean ε", "lowest_plasmon_eV": 9.71, "interband_onset_eV": null, "reflectance_percent": {"450 nm": 47, "550 nm": 66, "633 nm": 72, "650 nm": 73}, "permittivity_at_633_nm": {"ε1": -12, "ε2": 9.0}, "interband_ε2": {"0.5 eV": 28, "0.75 eV": 40, "1 eV": 55, "1.25 eV": 34, "1.5 eV": 20, "2 eV": 8.3, "3 eV": 5.4, "5 eV": 3.6}, "plasmonic_quality_−ε1/ε2_at_633_nm": 1.3, "colour_CIELAB": {"L*": 85, "a*": 1, "b*": 17, "C*": 17}, "sunlight_absorbed_by_an_opaque_piece_percent": 33, "daylight_through_a_10_nm_film_percent": 47, "width_of_hyperbolic_range_eV": 0.0, "absorption_of_a_small_sphere_in_water_um2_per_um3": {"400 to 700 nm": 37, "700 to 1350 nm": 4.1}, "mean_interband_ε2_from_800_to_2500_nm": 37}, "ground_state": {"method": "r²SCAN", "program": "dft", "energy_above_hull_meV_per_atom": 29, "magnetic_order": "none"}, "notes_on_the_results": {"notes": ["The free electrons' plasma energy is 4.02 eV (3.9 across c and 4.2 along c). The mean ε₁ first rises through zero at 0.74 eV, but with an ε₂ of 43 that is too damped to count as a plasmon. The lowest zero that is sharp, or has little loss, is the plasmon at 9.71 eV.", "Up to 8 eV, the mean ε₂ of the transitions between bands has local peaks of 55 at 1.0 eV and 5.6 at 6.2 eV. It is already over 1 at 0.3 eV, the lowest energy that is looked at, so no onset is given. A clear window, in which it stays under 1 just above the plasmon, is looked for only where the plasmon lies under 5 eV.", "Between 0.5 and 5 eV, a small sphere of it in water absorbs with its most prominent peak at 3.35 eV, where its cross-section for each volume is 71 μm² per μm³ and ε is −1.7 + 4.3i for the polarisation that absorbs most. The sphere's plasmon needs ε₁ near −3.5 and a small ε₂.", "From 6.22 eV to 6.30 eV, ε₁ is negative for one polarisation and positive for another, and that is the widest of several such stretches. But to count as hyperbolic it has to be larger in size than ε₂ in both, and no such range is 0.05 eV wide. Within that stretch it comes nearest at 6.28 eV, where ε is 0.19 + 6.0i across c and −0.15 + 5.1i along c."]}, "run_times": {"this_property": ["r²SCAN single point with independent-particle optics (10 atoms, 288 k-points, 185 bands, k·p interpolation between the k-points): 2.1 min on 4 vCPUs (AMD EPYC)."]}}